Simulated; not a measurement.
{"formula": "LaAgO3", "space_group": "Pbcm", "property": "large polarons", "method": {"name": "r²SCAN, by Fröhlich's model and Feynman's solution of it, from the band masses, the Born charges and the vibrations at Γ", "program": "dft", "known_error": "In our tests on six simple semiconductors and halides, the electrons' coupling lay within 20% of the value that follows from measurements in five (listed by Devreese, arXiv:cond-mat/0004497) and was half of it in CuCl (whose measured phonon we took from memory), and holes, edges of d or f bands and compounds of Pb, Bi or Po weren't tested."}, "notes": ["Masses are in electron masses, at the polar phonons' energy from each band edge, and α is the Fröhlich coupling. The model leaves out short-range forces, which can trap a carrier whatever its α.", "Here k is in the reciprocal vectors of the cell that is given.", "The remaining notes are on the crystal's structure and ground state.", "In our tests on oxides and fluorides of Cu or Ag that is beyond divalent, the gap in r²SCAN was typically 45 to 65% narrower than HSE06's, which may itself be too wide."], "caution": "The crystal's structure or ground state is in some doubt; see the notes after the results.", "structure": {"cell": {"a": 4.018, "b": 13.094, "c": 5.7}, "sites": [["Ag", "4d", 0.0773, 0.1721, 0.25], ["La", "4d", 0.2623, 0.9182, 0.25], ["O", "4c", 0.8305, 0.25, 0], ["O", "8e", 0.255, 0.0796, 0.0068]], "relaxed_in": "r²SCAN", "starting_structure": "a calculated one from the Open Quantum Materials Database"}, "values": {"electron_frohlich_coupling": null, "electron_polaron_binding_meV": null, "electron_polaron_mass_m_e": null, "hole_frohlich_coupling": 2.89, "hole_polaron_binding_meV": 138, "hole_polaron_mass_m_e": 4.5, "mean_longitudinal_polar_phonon_meV": 46}, "ground_state": {"method": "r²SCAN", "program": "dft", "energy_above_hull_meV_per_atom": 0, "magnetic_order": "none"}, "notes_on_the_results": {"notes": ["ε∞ is 6.04 and ε₀ is 14.4, and 1/ε∞ − 1/ε₀, as a mean over directions, is 0.0988. The longitudinal polar modes that screen most lie between 21 and 80 meV. One mean stands for them only roughly.", "Electrons, at a point near k = (0, 0, 0.32): by our interpolation, one of their bands is flat, or curves the other way, in some direction, so no mass is given, and the model isn't applied.", "Holes, at a point near k = (0, 0, 0.32): the conductivity mass is 2.3, and α uses ⟨√m⟩² = 2.5. Summed over the polar modes, α is 2.89, and with a mean phonon of 46 meV the length √(ħ/2mω) is 5.7 Å. The polaron is bound by 138 meV, and its mass is 4.5. With the band's anisotropy, the coupling adds to the polaron's mass, to first order, as α = 3.18 would in a round band. By direction and band, the masses run from about 1.6 to 9.1 or more, so one mass stands for them only roughly. So heavy a carrier, with so short a length, may really be a small polaron, which this model doesn't describe.", "Each band within 0.12 eV of an edge is calculated out to 0.4 Å⁻¹ from it, and interpolated smoothly between the calculated directions. The conductivity mass is from the carriers' mean squared speed in those bands, by Boltzmann's weights. Their kT is set to two fifths of the phonons' energy, so that a parabolic band's current would be carried at that energy.", "For the coupling and the range of masses, a band is taken as a parabola in each direction, which understates α and the polaron's mass where it flattens further out. Where it doesn't reach the phonons' energy, the parabola is fitted where it comes nearest to that, and is rough. In the coupling, a split-off band counts by its Boltzmann factor at 300 K, or is left out if it's over 0.04 eV away and flat in some direction. A polaron's mass is the conductivity mass times the factor that Feynman's whole solution gives for the ellipsoid that best fits its band.", "The remaining notes are on the crystal's structure and ground state.", "Learned potentials relaxed some other structures of this formula and put them higher, and DFT didn't calculate them, so one may still be lower."]}, "run_times": {"this_property": ["r²SCAN DFPT Γ-point phonons, permittivity and Born charges with their ground state (20 atoms, 48 k-points, further k-points of its own for the field's response): 73 s on 16 vCPUs (AMD EPYC).", "r²SCAN single point with band energies (20 atoms, 32 k-points, bands at 105 k-points): 15 s on 16 vCPUs (AMD EPYC).", "r²SCAN single point with band energies, 2 runs (20 atoms, 32 k-points): 10 s (bands at 11 k-points) and 17 s (bands at 8 k-points) on 4 vCPUs (AMD EPYC).", "r²SCAN single point with band energies (20 atoms, 32 k-points, bands at 169 k-points): 81 s on 4 vCPUs (Intel Xeon).", "Together these used 31 vCPU-minutes."]}}